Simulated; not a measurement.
{"series": "Ions by the loss of X from B(PH3)X2, in the gas", "what_changes": "the ligand X", "about": "These values are gathered from the members' own records, and the series may have further members that aren't given here. A pair of members is compared in the methods that have both. The methods disagree on it if two put it in opposite orders, each by more than any stated margin, and it's otherwise too close to tell if one is within that margin. Signs are counted likewise. A percentage is null where the mean size is within the margin. Agreement between methods doesn't show that they're right.", "quantities": [{"quantity": "the threshold at 0 K of dissociative attachment, with the electron on what is lost, in eV"}, {"quantity": "the threshold at 0 K of dissociative ionisation, in eV", "methods_and_checks": ["A threshold is the least energy that an electron has to bring for the parts at rest, with no barrier or resonance calculated, and a negative one means that the step gives out energy. Single points in PySCF, in a triple-zeta basis with diffuse functions (quadruple zeta for CCSD(T)), on ωB97X-D3(BJ) structures, with a shared spin–orbit shift and, unless the value is vertical, zero-point energy. A member may never have been made. Each ion has the lowest form that any start reached. Other isomers weren't searched for, and may lie lower. The check that follows covers only the members that are marked as within it. On 16 measured thresholds of dissociative ionisation (of halomethanes, three hydrides and three carbonyls), ωB97M-V is off by a mean of 0.25 eV (2.1%), which passes the limit of 3% that was set beforehand, as do its trends."], "members": [{"member": "e⁻ + BH2(PH3) → BH(PH3)⁺ + H + 2 e⁻ (X = H)", "ωB97M-V": 11.22, "PBE0-D3(BJ)": 11.21, "r²SCAN-D4": 11.28, "B2GP-PLYP-D3(BJ)": 11.05, "CCSD(T)": 11.18}, {"member": "e⁻ + BMe2(PH3) → BMe(PH3)⁺ (rearranged) + CH3 + 2 e⁻ (X = Me)", "note": "BMe(PH3)⁺ has 1 stretched or broken P–H bond (2.62 Å) and 1 new B–H contact at a bonding distance (1.19 Å). So this value isn't comparable with an intact ion's. BMe(PH3)⁺ keeps 1 imaginary mode, of up to 79i cm⁻¹, which pushing the atoms that way didn't remove.", "ωB97M-V": 9.63, "PBE0-D3(BJ)": 9.74, "r²SCAN-D4": 9.59, "B2GP-PLYP-D3(BJ)": 9.51, "CCSD(T)": 9.65}, {"member": "e⁻ + BCl2(PH3) → BCl(PH3)⁺ (rearranged) + Cl + 2 e⁻ (X = Cl)", "note": "BCl(PH3)⁺ has 1 new B–P contact at a bonding distance (1.93 Å). So this value isn't comparable with an intact ion's.", "ωB97M-V": 11.31, "PBE0-D3(BJ)": 11.38, "r²SCAN-D4": 11.36, "B2GP-PLYP-D3(BJ)": 11.16, "CCSD(T)": 11.22}], "agreement": {"margin": 0.05, "all methods": {"on_each_member's_sign": {"agree": 3, "disagree": 0}, "on_each_pair's_order": {"agree": 2, "disagree": 0, "too_close_to_tell": 1}}, "PBE0-D3(BJ) against ωB97M-V": {"on_each_member's_sign": {"agree": 3, "disagree": 0}, "on_each_pair's_order": {"agree": 3, "disagree": 0}, "mean_difference": 0.0567, "mean_absolute_difference_as_percent_of_the_mean_size": 0.6, "mean_absolute_difference_in_changes_between_members_as_percent_of_their_mean_size": 7.1}, "r²SCAN-D4 against ωB97M-V": {"on_each_member's_sign": {"agree": 3, "disagree": 0}, "on_each_pair's_order": {"agree": 3, "disagree": 0}, "mean_difference": 0.0233, "mean_absolute_difference_as_percent_of_the_mean_size": 0.5, "mean_absolute_difference_in_changes_between_members_as_percent_of_their_mean_size": 6.0}, "B2GP-PLYP-D3(BJ) against ωB97M-V": {"on_each_member's_sign": {"agree": 3, "disagree": 0}, "on_each_pair's_order": {"agree": 3, "disagree": 0}, "mean_difference": -0.147, "mean_absolute_difference_as_percent_of_the_mean_size": 1.4, "mean_absolute_difference_in_changes_between_members_as_percent_of_their_mean_size": 3.0}, "CCSD(T) against ωB97M-V": {"on_each_member's_sign": {"agree": 3, "disagree": 0}, "on_each_pair's_order": {"agree": 2, "disagree": 0, "too_close_to_tell": 1}, "mean_difference": -0.0367, "mean_absolute_difference_as_percent_of_the_mean_size": 0.5, "mean_absolute_difference_in_changes_between_members_as_percent_of_their_mean_size": 6.5}}}, {"quantity": "the threshold at 0 K of dissociative attachment, with the electron on what remains, in eV"}]}